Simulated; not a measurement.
{"formula": "ScPdZnAl", "space_group": "F-43m", "property": "band gap", "method": {"name": "HSE06, without phonons or spin–orbit coupling", "program": "dft", "known_error": "In our tests HSE06 closed several narrow gaps, of up to 0.3 eV, and an optical one of 0.75 eV. A zero can also be false where the real crystal has a lower symmetry."}, "structure": {"cell": {"a": 6.345}, "sites": [["Sc", "4a", 0, 0, 0], ["Pd", "4c", 0.25, 0.25, 0.25], ["Zn", "4d", 0.75, 0.75, 0.75], ["Al", "4b", 0.5, 0.5, 0.5]], "relaxed_in": "r²SCAN", "starting_structure": "a calculated one from the Alexandria database"}, "values": {"band_gap_eV": 0.0}, "ground_state": {"method": "r²SCAN", "program": "dft", "energy_above_hull_meV_per_atom": 30, "band_gap_eV": 0.0, "magnetic_order": "none"}, "run_times": {"this_property": ["HSE06 single point with band energies (4 atoms, 6×6×6 k-mesh, bands at 2 k-points): 8 s on 16 vCPUs (AMD EPYC)."]}}